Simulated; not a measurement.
{"material": "amorphous Hf₀.₈Er₀.₂O₁.₉ on GaN", "family": "amorphous insulators on GaN and silicon carbide", "design": {"channel": "GaN", "host": "Hf", "guest": "Er", "share": 0.2, "nitrogen": 0}, "what": "one periodic stack of amorphous Hf₀.₈Er₀.₂O₁.₉ and GaN(0001), with two interfaces", "formula": "Er8Ga120Hf32H18N120O85", "method": "Quenched from the melt with the learned potential PET-MAD, and partly relaxed in r²SCAN (our DFT code) with the channel's inner planes held. The barriers use this stack's line-up, HSE06 edges for the channel, and dielectric-dependent PBE0 edges for the vibrating glass. The channel is two mirrored halves, whose backs are capped with hydrogen and face each other across a gap.", "check_against_measurements": {"summary": "Barriers for holes were compared with 18 photoemission values from three groups, mostly of simple oxides on GaN. A change of insulator within one group's values was 0.63 eV off, against 1.03 eV for predicting no change, but among the metal oxides alone it was hardly better than predicting no change. Barriers for electrons failed the same check (1.6 eV off, no better than no change), and oxynitrides, the interface's own dipole and the other properties are unchecked.", "properties": {"barrier for holes": {"bar": "missed, with an error in a change of 0.63 eV, where 0.5 was allowed and predicting no change gives 1.03", "least_change_taken_as_resolved": "0.65 eV"}}, "failed": {"barrier for electrons": "an error in a change of 1.63 eV, against a bar of 0.50 and 1.60 for predicting no change"}}, "known_limit": "Against 12 measured cases on GaN and SiC, ten of this method's conduction edges were within about 0.8 eV, as often high as low. MgO's was about 3 eV too low, and that of an oxide of Al and Ti 1.5 eV too high. So a change in the barrier for electrons between insulators was no better than predicting none. Where our DFT code holds a lanthanide's 4f shell in the core, it uses pslibrary's PAW files with an added f projector. That projector was set by agreement with VASP, so a repeat in VASP isn't wholly independent.", "caveats": ["The learned potential treated Er as Y. DFT has Er with its 4f shell in the core, so the edges leave out any 4f levels.", "By our own rule, a cell is partly crystallised if its cations' strongest Bragg peak is over half a perfect crystal's. Glassy ones have 0.15 to 0.4 of it, and some lie between.", "The hybrid's gaps of these glasses can miss those of real films by about 2 eV either way. Silica's is 9.9 eV against a measured 8.9 (Afanas'ev and Stesmans, 2000), and MgO's barriers on GaN are 2.3 eV for holes and 0.1 for electrons, against a measured 1.2 and 2.8 (Supardan and colleagues, 2019)."], "against_photoemission": "This very pair wasn't compared. In the check's HfO₂ on GaN, the barrier for holes is 0.31 eV above the median of 2 series of measurements (whose values span 1.3 eV). This design may miss by another amount.", "quench_ps": 13.8, "partly_crystallised": false, "strongest_bragg_peak_of_the_cations": 0.262, "barriers_ev": {"electrons": 2.046, "holes": 1.035}, "r2scan_gap_at_one_k_point_ev": 2.269, "largest_force_left_ev_angstrom": 0.295, "structure_from_learned_potential": {"lattice_angstrom": [[9.567, 5.524, 0.0], [-9.567, 5.524, 0.0], [0.0, 0.0, 47.266]], "sites_fractional": [["Ga", 0.0002, 0.4966, 0.5956], ["Ga", 0.1652, 0.8304, 0.5931], ["Ga", 0.9921, 0.9955, 0.5935], ["Ga", 0.1658, 0.3234, 0.5964], ["Ga", 0.3286, 0.6581, 0.5941], ["Ga", 0.3304, 0.1593, 0.5915], ["Ga", 0.498, 0.496, 0.5941], ["Ga", 0.6636, 0.8278, 0.5908], ["Ga", 0.493, 0.9919, 0.5926], ["Ga", 0.6634, 0.3267, 0.5935], ["Ga", 0.8373, 0.6634, 0.5944], ["Ga", 0.8307, 0.1653, 0.5931], ["N", 0.1636, 0.6611, 0.5804], ["N", 0.3297, 0.9932, 0.5784], ["N", 0.1622, 0.1592, 0.58], ["N", 0.3299, 0.4923, 0.5807], ["N", 0.4949, 0.8259, 0.5798], ["N", 0.4988, 0.3302, 0.5804], ["N", 0.6679, 0.6606, 0.5802], ["N", 0.8291, 0.9985, 0.5792], ["N", 0.6617, 0.16, 0.5798], ["N", 0.8321, 0.4944, 0.581], ["N", 0.9971, 0.8313, 0.5802], ["N", 0.0021, 0.3311, 0.5815], ["Ga", 0.1662, 0.6656, 0.539], ["Ga", 0.3327, 0.9988, 0.5379], ["Ga", 0.1658, 0.1662, 0.5388], ["Ga", 0.3325, 0.4986, 0.5393], ["Ga", 0.4987, 0.8322, 0.5385], ["Ga", 0.5003, 0.3335, 0.5387], ["Ga", 0.6671, 0.6652, 0.5387], ["Ga", 0.8334, 0.0004, 0.5382], ["Ga", 0.666, 0.1657, 0.5385], ["Ga", 0.8337, 0.4995, 0.5392], ["Ga", 0.9996, 0.8333, 0.5388], ["Ga", 0.0012, 0.3337, 0.5395], ["N", 0.0, 0.5, 0.5251], ["N", 0.1667, 0.8333, 0.5251], ["N", 0.0, 0.0, 0.5251], ["N", 0.1667, 0.3333, 0.5251], ["N", 0.3333, 0.6667, 0.5251], ["N", 0.3333, 0.1667, 0.5251], ["N", 0.5, 0.5, 0.5251], ["N", 0.6667, 0.8333, 0.5251], ["N", 0.5, 0.0, 0.5251], ["N", 0.6667, 0.3333, 0.5251], ["N", 0.8333, 0.6667, 0.5251], ["N", 0.8333, 0.1667, 0.5251], ["Ga", 0.0, 0.5, 0.4837], ["Ga", 0.1667, 0.8333, 0.4837], ["Ga", 0.0, 0.0, 0.4837], ["Ga", 0.1667, 0.3333, 0.4837], ["Ga", 0.3333, 0.6667, 0.4837], ["Ga", 0.3333, 0.1667, 0.4837], ["Ga", 0.5, 0.5, 0.4837], ["Ga", 0.6667, 0.8333, 0.4837], ["Ga", 0.5, 0.0, 0.4837], ["Ga", 0.6667, 0.3333, 0.4837], ["Ga", 0.8333, 0.6667, 0.4837], ["Ga", 0.8333, 0.1667, 0.4837], ["N", 0.1667, 0.6667, 0.4702], ["N", 0.3333, 1.0, 0.4702], ["N", 0.1667, 0.1667, 0.4702], ["N", 0.3333, 0.5, 0.4702], ["N", 0.5, 0.8333, 0.4702], ["N", 0.5, 0.3333, 0.4702], ["N", 0.6667, 0.6667, 0.4702], ["N", 0.8333, 1.0, 0.4702], ["N", 0.6667, 0.1667, 0.4702], ["N", 0.8333, 0.5, 0.4702], ["N", 0.0, 0.8333, 0.4702], ["N", 1.0, 0.3333, 0.4702], ["Ga", 0.1667, 0.6667, 0.4288], ["Ga", 0.3333, 1.0, 0.4288], ["Ga", 0.1667, 0.1667, 0.4288], ["Ga", 0.3333, 0.5, 0.4288], ["Ga", 0.5, 0.8333, 0.4288], ["Ga", 0.5, 0.3333, 0.4288], ["Ga", 0.6667, 0.6667, 0.4288], ["Ga", 0.8333, 1.0, 0.4288], ["Ga", 0.6667, 0.1667, 0.4288], ["Ga", 0.8333, 0.5, 0.4288], ["Ga", 0.0, 0.8333, 0.4288], ["Ga", 1.0, 0.3333, 0.4288], ["N", 0.0, 0.5, 0.4152], ["N", 0.1667, 0.8333, 0.4152], ["N", 0.0, 0.0, 0.4152], ["N", 0.1667, 0.3333, 0.4152], ["N", 0.3333, 0.6667, 0.4152], ["N", 0.3333, 0.1667, 0.4152], ["N", 0.5, 0.5, 0.4152], ["N", 0.6667, 0.8333, 0.4152], ["N", 0.5, 0.0, 0.4152], ["N", 0.6667, 0.3333, 0.4152], ["N", 0.8333, 0.6667, 0.4152], ["N", 0.8333, 0.1667, 0.4152], ["Ga", 0.0, 0.5, 0.3738], ["Ga", 0.1667, 0.8333, 0.3738], ["Ga", 0.0, 0.0, 0.3738], ["Ga", 0.1667, 0.3333, 0.3738], ["Ga", 0.3333, 0.6667, 0.3738], ["Ga", 0.3333, 0.1667, 0.3738], ["Ga", 0.5, 0.5, 0.3738], ["Ga", 0.6667, 0.8333, 0.3738], ["Ga", 0.5, 0.0, 0.3738], ["Ga", 0.6667, 0.3333, 0.3738], ["Ga", 0.8333, 0.6667, 0.3738], ["Ga", 0.8333, 0.1667, 0.3738], ["N", 0.1667, 0.6667, 0.3603], ["N", 0.3333, 1.0, 0.3603], ["N", 0.1667, 0.1667, 0.3603], ["N", 0.3333, 0.5, 0.3603], ["N", 0.5, 0.8333, 0.3603], ["N", 0.5, 0.3333, 0.3603], ["N", 0.6667, 0.6667, 0.3603], ["N", 0.8333, 1.0, 0.3603], ["N", 0.6667, 0.1667, 0.3603], ["N", 0.8333, 0.5, 0.3603], ["N", 0.0, 0.8333, 0.3603], ["N", 1.0, 0.3333, 0.3603], ["H", 0.3333, 1.0, 0.3387], ["H", 0.1667, 0.1667, 0.3387], ["H", 0.3333, 0.5, 0.3387], ["H", 0.5, 0.8333, 0.3387], ["H", 0.6667, 0.6667, 0.3387], ["H", 0.6667, 0.1667, 0.3387], ["H", 0.8333, 0.5, 0.3387], ["H", 0.0, 0.8333, 0.3387], ["H", 1.0, 0.3333, 0.3387], ["Ga", 0.9986, 0.4983, 0.0024], ["Ga", 0.1681, 0.8376, 0.0002], ["Ga", 0.0009, 0.0034, 0.0027], ["Ga", 0.1664, 0.3322, 0.0002], ["Ga", 0.3283, 0.6671, 0.0004], ["Ga", 0.3322, 0.1663, 0.0007], ["Ga", 0.4965, 0.5033, 0.9986], ["Ga", 0.668, 0.8334, 0.0012], ["Ga", 0.4996, 0.9982, 0.0006], ["Ga", 0.6672, 0.3384, 0.999], ["Ga", 0.8358, 0.6683, 0.0009], ["Ga", 0.8286, 0.1635, 0.9989], ["N", 0.1641, 0.6688, 0.0143], ["N", 0.3351, 0.001, 0.014], ["N", 0.1679, 0.169, 0.0146], ["N", 0.3289, 0.5004, 0.0135], ["N", 0.4991, 0.8306, 0.0135], ["N", 0.4984, 0.3367, 0.0124], ["N", 0.6664, 0.6657, 0.0133], ["N", 0.8322, 0.0019, 0.0144], ["N", 0.6654, 0.1691, 0.0127], ["N", 0.8338, 0.5018, 0.0143], ["N", 0.0016, 0.8357, 0.0141], ["N", 0.9971, 0.3287, 0.0133], ["Ga", 0.1667, 0.6673, 0.0553], ["Ga", 0.3336, 0.0001, 0.0551], ["Ga", 0.1674, 0.1675, 0.0555], ["Ga", 0.3329, 0.4999, 0.0548], ["Ga", 0.4997, 0.8327, 0.055], ["Ga", 0.5001, 0.3342, 0.0543], ["Ga", 0.6663, 0.6661, 0.0548], ["Ga", 0.8331, 0.0008, 0.0554], ["Ga", 0.6669, 0.1675, 0.0544], ["Ga", 0.8331, 0.5001, 0.0552], ["Ga", 0.0005, 0.8332, 0.0553], ["Ga", 0.9996, 0.3319, 0.0549], ["N", 0.0, 0.5, 0.0685], ["N", 0.1667, 0.8333, 0.0685], ["N", 0.0, 0.0, 0.0685], ["N", 0.1667, 0.3333, 0.0685], ["N", 0.3333, 0.6667, 0.0685], ["N", 0.3333, 0.1667, 0.0685], ["N", 0.5, 0.5, 0.0685], ["N", 0.6667, 0.8333, 0.0685], ["N", 0.5, 0.0, 0.0685], ["N", 0.6667, 0.3333, 0.0685], ["N", 0.8333, 0.6667, 0.0685], ["N", 0.8333, 0.1667, 0.0685], ["Ga", 0.0, 0.5, 0.1099], ["Ga", 0.1667, 0.8333, 0.1099], ["Ga", 0.0, 0.0, 0.1099], ["Ga", 0.1667, 0.3333, 0.1099], ["Ga", 0.3333, 0.6667, 0.1099], ["Ga", 0.3333, 0.1667, 0.1099], ["Ga", 0.5, 0.5, 0.1099], ["Ga", 0.6667, 0.8333, 0.1099], ["Ga", 0.5, 0.0, 0.1099], ["Ga", 0.6667, 0.3333, 0.1099], ["Ga", 0.8333, 0.6667, 0.1099], ["Ga", 0.8333, 0.1667, 0.1099], ["N", 0.1667, 0.6667, 0.1234], ["N", 0.3333, 1.0, 0.1234], ["N", 0.1667, 0.1667, 0.1234], ["N", 0.3333, 0.5, 0.1234], ["N", 0.5, 0.8333, 0.1234], ["N", 0.5, 0.3333, 0.1234], ["N", 0.6667, 0.6667, 0.1234], ["N", 0.8333, 1.0, 0.1234], ["N", 0.6667, 0.1667, 0.1234], ["N", 0.8333, 0.5, 0.1234], ["N", 0.0, 0.8333, 0.1234], ["N", 1.0, 0.3333, 0.1234], ["Ga", 0.1667, 0.6667, 0.1648], ["Ga", 0.3333, 1.0, 0.1648], ["Ga", 0.1667, 0.1667, 0.1648], ["Ga", 0.3333, 0.5, 0.1648], ["Ga", 0.5, 0.8333, 0.1648], ["Ga", 0.5, 0.3333, 0.1648], ["Ga", 0.6667, 0.6667, 0.1648], ["Ga", 0.8333, 1.0, 0.1648], ["Ga", 0.6667, 0.1667, 0.1648], ["Ga", 0.8333, 0.5, 0.1648], ["Ga", 0.0, 0.8333, 0.1648], ["Ga", 1.0, 0.3333, 0.1648], ["N", 0.0, 0.5, 0.1784], ["N", 0.1667, 0.8333, 0.1784], ["N", 0.0, 0.0, 0.1784], ["N", 0.1667, 0.3333, 0.1784], ["N", 0.3333, 0.6667, 0.1784], ["N", 0.3333, 0.1667, 0.1784], ["N", 0.5, 0.5, 0.1784], ["N", 0.6667, 0.8333, 0.1784], ["N", 0.5, 0.0, 0.1784], ["N", 0.6667, 0.3333, 0.1784], ["N", 0.8333, 0.6667, 0.1784], ["N", 0.8333, 0.1667, 0.1784], ["Ga", 0.0, 0.5, 0.2198], ["Ga", 0.1667, 0.8333, 0.2198], ["Ga", 0.0, 0.0, 0.2198], ["Ga", 0.1667, 0.3333, 0.2198], ["Ga", 0.3333, 0.6667, 0.2198], ["Ga", 0.3333, 0.1667, 0.2198], ["Ga", 0.5, 0.5, 0.2198], ["Ga", 0.6667, 0.8333, 0.2198], ["Ga", 0.5, 0.0, 0.2198], ["Ga", 0.6667, 0.3333, 0.2198], ["Ga", 0.8333, 0.6667, 0.2198], ["Ga", 0.8333, 0.1667, 0.2198], ["N", 0.1667, 0.6667, 0.2333], ["N", 0.3333, 1.0, 0.2333], ["N", 0.1667, 0.1667, 0.2333], ["N", 0.3333, 0.5, 0.2333], ["N", 0.5, 0.8333, 0.2333], ["N", 0.5, 0.3333, 0.2333], ["N", 0.6667, 0.6667, 0.2333], ["N", 0.8333, 1.0, 0.2333], ["N", 0.6667, 0.1667, 0.2333], ["N", 0.8333, 0.5, 0.2333], ["N", 0.0, 0.8333, 0.2333], ["N", 1.0, 0.3333, 0.2333], ["H", 0.3333, 1.0, 0.2549], ["H", 0.1667, 0.1667, 0.2549], ["H", 0.3333, 0.5, 0.2549], ["H", 0.5, 0.8333, 0.2549], ["H", 0.6667, 0.6667, 0.2549], ["H", 0.6667, 0.1667, 0.2549], ["H", 0.8333, 0.5, 0.2549], ["H", 0.0, 0.8333, 0.2549], ["H", 1.0, 0.3333, 0.2549], ["O", 0.4781, 0.1966, 0.7961], ["Hf", 0.5661, 0.6687, 0.7153], ["O", 0.9222, 0.6118, 0.7971], ["O", 0.9505, 0.5701, 0.9153], ["O", 0.4059, 0.9399, 0.843], ["Hf", 0.7618, 0.5173, 0.9316], ["O", 0.1584, 0.5094, 0.9166], ["Hf", 0.1353, 0.6676, 0.9383], ["O", 0.6693, 0.5631, 0.8036], ["O", 0.3049, 0.1414, 0.9623], ["Hf", 0.6886, 0.6665, 0.6539], ["O", 0.6996, 0.8627, 0.9623], ["O", 0.6861, 0.3798, 0.9615], ["O", 0.867, 0.1933, 0.6873], ["Hf", 0.5418, 0.637, 0.8138], ["Hf", 0.3411, 0.261, 0.7189], ["Hf", 0.015, 0.4857, 0.8771], ["O", 0.8231, 0.1606, 0.9586], ["O", 0.5024, 0.2188, 0.8597], ["Hf", 0.5729, 0.17, 0.7651], ["O", 0.1553, 0.3118, 0.9601], ["O", 0.7434, 0.2676, 0.74], ["O", 0.3702, 0.4776, 0.7981], ["Hf", 0.9908, 0.3232, 0.9386], ["O", 0.9448, 0.1017, 0.7465], ["O", 0.5102, 0.5144, 0.6336], ["Er", 0.3224, 0.1241, 0.827], ["Hf", 0.8258, 0.3287, 0.6583], ["Hf", 0.3802, 0.5829, 0.9329], ["O", 0.4278, 0.6648, 0.7473], ["Hf", 0.4082, 0.8122, 0.6608], ["O", 0.4593, 0.9745, 0.6315], ["O", 0.6493, 0.2524, 0.685], ["O", 0.6477, 0.8759, 0.7275], ["Er", 0.6415, 0.0681, 0.7094], ["O", 0.0189, 0.6834, 0.8643], ["O", 0.4787, 0.686, 0.678], ["O", 0.4395, 0.5082, 0.9003], ["O", 0.3253, 0.6479, 0.6332], ["O", 0.982, 0.4935, 0.6355], ["O", 0.5844, 0.7858, 0.8493], ["O", 0.1442, 0.2141, 0.6938], ["O", 0.6399, 0.5424, 0.6878], ["O", 0.185, 0.3025, 0.6347], ["O", 0.3344, 0.1394, 0.63], ["O", 0.2169, 0.7207, 0.6815], ["Hf", 0.9997, 0.8839, 0.8725], ["Hf", 0.6404, 0.9719, 0.9339], ["Er", 0.0313, 0.561, 0.7634], ["O", 0.1805, 0.8383, 0.9609], ["O", 0.1774, 0.9419, 0.8533], ["O", 0.7172, 0.0955, 0.859], ["Hf", 0.5726, 0.9459, 0.8296], ["O", 0.6575, 0.297, 0.633], ["Er", 0.156, 0.088, 0.6579], ["O", 0.4582, 0.7722, 0.8037], ["O", 0.8582, 0.5595, 0.7425], ["O", 0.5211, 0.2899, 0.7356], ["O", 0.129, 0.4516, 0.7873], ["O", 0.8469, 0.6631, 0.635], ["O", 0.8267, 0.1712, 0.6325], ["O", 0.2248, 0.0486, 0.7346], ["Hf", 0.6174, 0.6878, 0.8817], ["Hf", 0.0367, 0.6861, 0.6611], ["O", 0.9813, 0.0399, 0.858], ["O", 0.8674, 0.2925, 0.9036], ["Hf", 0.2363, 0.7959, 0.8642], ["O", 0.8791, 0.4995, 0.6847], ["O", 0.9618, 0.8592, 0.7697], ["O", 0.6737, 0.8241, 0.6299], ["O", 0.7927, 0.9653, 0.9093], ["Er", 0.3322, 0.4713, 0.6609], ["O", 0.1775, 0.7488, 0.7432], ["Hf", 0.8511, 0.8524, 0.939], ["O", 0.2039, 0.6059, 0.8593], ["Hf", 0.2724, 0.4738, 0.7586], ["O", 0.8229, 0.403, 0.8582], ["O", 0.0343, 0.9394, 0.9139], ["O", 0.5189, 0.7689, 0.916], ["Hf", 0.2317, 0.8826, 0.7135], ["O", 0.3142, 0.1828, 0.9085], ["O", 0.1499, 0.1371, 0.8017], ["Er", 0.1671, 0.3312, 0.8218], ["O", 0.1051, 0.4385, 0.732], ["O", 0.5029, 0.9831, 0.9617], ["O", 0.8481, 0.6884, 0.9616], ["O", 0.0485, 0.2101, 0.9121], ["O", 0.7349, 0.6775, 0.9147], ["Hf", 0.5575, 0.8571, 0.7658], ["O", 0.0833, 0.8619, 0.6856], ["Hf", 0.0158, 0.2454, 0.7176], ["Hf", 0.0832, 0.0568, 0.7633], ["O", 0.0258, 0.322, 0.8575], ["O", 0.2523, 0.8182, 0.9066], ["O", 0.6522, 0.5861, 0.74], ["O", 0.0075, 0.4883, 0.9633], ["O", 0.2976, 0.2855, 0.8501], ["O", 0.4824, 0.9861, 0.7455], ["O", 0.2189, 0.2758, 0.7504], ["O", 0.6328, 0.3836, 0.9019], ["Hf", 0.8, 0.6689, 0.7711], ["O", 0.1469, 0.8155, 0.6313], ["O", 0.3817, 0.4608, 0.7121], ["O", 0.6167, 0.9633, 0.67], ["O", 0.3701, 0.2051, 0.6806], ["O", 0.9675, 0.0027, 0.6328], ["O", 0.6747, 0.7765, 0.7836], ["Hf", 0.7122, 0.4402, 0.7152], ["O", 0.7777, 0.8336, 0.68], ["O", 0.563, 0.5302, 0.8541], ["O", 0.4119, 0.9818, 0.6878], ["O", 0.003, 0.0078, 0.9635], ["O", 0.8077, 0.7461, 0.8609], ["O", 0.2988, 0.6647, 0.9612], ["Er", 0.8092, 0.5702, 0.8367], ["Hf", 0.1573, 0.1452, 0.9359], ["Hf", 0.4376, 0.3422, 0.8801], ["O", 0.6344, 0.0429, 0.7916], ["Hf", 0.9067, 0.1399, 0.8782], ["O", 0.4755, 0.535, 0.9613], ["Hf", 0.4826, 0.1439, 0.6561], ["Hf", 0.7955, 0.9897, 0.6548], ["O", 0.5711, 0.0795, 0.91], ["Hf", 0.6672, 0.2365, 0.8798], ["Er", 0.3668, 0.0225, 0.9325]]}, "structure_after_r2scan": {"lattice_angstrom": [[9.567, 5.524, 0.0], [-9.567, 5.524, 0.0], [0.0, 0.0, 47.266]], "sites_fractional": [["Ga", 0.999, 0.4969, 0.595], ["Ga", 0.1655, 0.8308, 0.594], ["Ga", 0.9936, 0.9987, 0.5951], ["Ga", 0.1679, 0.3313, 0.5945], ["Ga", 0.3292, 0.6618, 0.5945], ["Ga", 0.3288, 0.1611, 0.592], ["Ga", 0.4955, 0.4977, 0.595], ["Ga", 0.6646, 0.8305, 0.5911], ["Ga", 0.4941, 0.9968, 0.5933], ["Ga", 0.6622, 0.3282, 0.5931], ["Ga", 0.8372, 0.6644, 0.5941], ["Ga", 0.8302, 0.1652, 0.5923], ["N", 0.1634, 0.662, 0.5803], ["N", 0.3291, 0.9955, 0.5789], ["N", 0.1616, 0.1623, 0.5803], ["N", 0.3324, 0.4983, 0.5802], ["N", 0.496, 0.8301, 0.5803], ["N", 0.497, 0.3323, 0.5806], ["N", 0.6668, 0.6616, 0.5806], ["N", 0.8312, 0.9992, 0.5793], ["N", 0.6618, 0.1623, 0.5794], ["N", 0.8314, 0.4957, 0.5806], ["N", 0.9984, 0.8343, 0.5809], ["N", 0.0008, 0.3321, 0.5808], ["Ga", 0.1663, 0.6659, 0.5392], ["Ga", 0.3325, 0.999, 0.5383], ["Ga", 0.1654, 0.166, 0.539], ["Ga", 0.3333, 0.4999, 0.5391], ["Ga", 0.4988, 0.8329, 0.5389], ["Ga", 0.4998, 0.3338, 0.539], ["Ga", 0.6668, 0.6651, 0.539], ["Ga", 0.834, 0.0004, 0.5384], ["Ga", 0.6657, 0.1658, 0.5385], ["Ga", 0.8335, 0.4996, 0.5391], ["Ga", 0.0001, 0.8341, 0.5393], ["Ga", 0.0009, 0.334, 0.5392], ["N", 0.0, 0.5, 0.5251], ["N", 0.1667, 0.8333, 0.5251], ["N", 0.0, 0.0, 0.5251], ["N", 0.1667, 0.3333, 0.5251], ["N", 0.3333, 0.6667, 0.5251], ["N", 0.3333, 0.1667, 0.5251], ["N", 0.5, 0.5, 0.5251], ["N", 0.6667, 0.8333, 0.5251], ["N", 0.5, 0.0, 0.5251], ["N", 0.6667, 0.3333, 0.5251], ["N", 0.8333, 0.6667, 0.5251], ["N", 0.8333, 0.1667, 0.5251], ["Ga", 0.0, 0.5, 0.4837], ["Ga", 0.1667, 0.8333, 0.4837], ["Ga", 0.0, 0.0, 0.4837], ["Ga", 0.1667, 0.3333, 0.4837], ["Ga", 0.3333, 0.6667, 0.4837], ["Ga", 0.3333, 0.1667, 0.4837], ["Ga", 0.5, 0.5, 0.4837], ["Ga", 0.6667, 0.8333, 0.4837], ["Ga", 0.5, 0.0, 0.4837], ["Ga", 0.6667, 0.3333, 0.4837], ["Ga", 0.8333, 0.6667, 0.4837], ["Ga", 0.8333, 0.1667, 0.4837], ["N", 0.1667, 0.6667, 0.4702], ["N", 0.3333, 1.0, 0.4702], ["N", 0.1667, 0.1667, 0.4702], ["N", 0.3333, 0.5, 0.4702], ["N", 0.5, 0.8333, 0.4702], ["N", 0.5, 0.3333, 0.4702], ["N", 0.6667, 0.6667, 0.4702], ["N", 0.8333, 1.0, 0.4702], ["N", 0.6667, 0.1667, 0.4702], ["N", 0.8333, 0.5, 0.4702], ["N", 0.0, 0.8333, 0.4702], ["N", 1.0, 0.3333, 0.4702], ["Ga", 0.1667, 0.6667, 0.4288], ["Ga", 0.3333, 1.0, 0.4288], ["Ga", 0.1667, 0.1667, 0.4288], ["Ga", 0.3333, 0.5, 0.4288], ["Ga", 0.5, 0.8333, 0.4288], ["Ga", 0.5, 0.3333, 0.4288], ["Ga", 0.6667, 0.6667, 0.4288], ["Ga", 0.8333, 1.0, 0.4288], ["Ga", 0.6667, 0.1667, 0.4288], ["Ga", 0.8333, 0.5, 0.4288], ["Ga", 0.0, 0.8333, 0.4288], ["Ga", 1.0, 0.3333, 0.4288], ["N", 0.0, 0.5, 0.4152], ["N", 0.1667, 0.8333, 0.4152], ["N", 0.0, 0.0, 0.4152], ["N", 0.1667, 0.3333, 0.4152], ["N", 0.3333, 0.6667, 0.4152], ["N", 0.3333, 0.1667, 0.4152], ["N", 0.5, 0.5, 0.4152], ["N", 0.6667, 0.8333, 0.4152], ["N", 0.5, 0.0, 0.4152], ["N", 0.6667, 0.3333, 0.4152], ["N", 0.8333, 0.6667, 0.4152], ["N", 0.8333, 0.1667, 0.4152], ["Ga", 0.0, 0.5, 0.3738], ["Ga", 0.1667, 0.8333, 0.3738], ["Ga", 0.0, 0.0, 0.3738], ["Ga", 0.1667, 0.3333, 0.3738], ["Ga", 0.3333, 0.6667, 0.3738], ["Ga", 0.3333, 0.1667, 0.3738], ["Ga", 0.5, 0.5, 0.3738], ["Ga", 0.6667, 0.8333, 0.3738], ["Ga", 0.5, 0.0, 0.3738], ["Ga", 0.6667, 0.3333, 0.3738], ["Ga", 0.8333, 0.6667, 0.3738], ["Ga", 0.8333, 0.1667, 0.3738], ["N", 0.1667, 0.6667, 0.3603], ["N", 0.3333, 1.0, 0.3603], ["N", 0.1667, 0.1667, 0.3603], ["N", 0.3333, 0.5, 0.3603], ["N", 0.5, 0.8333, 0.3603], ["N", 0.5, 0.3333, 0.3603], ["N", 0.6667, 0.6667, 0.3603], ["N", 0.8333, 1.0, 0.3603], ["N", 0.6667, 0.1667, 0.3603], ["N", 0.8333, 0.5, 0.3603], ["N", 0.0, 0.8333, 0.3603], ["N", 1.0, 0.3333, 0.3603], ["H", 0.3333, 1.0, 0.3387], ["H", 0.1667, 0.1667, 0.3387], ["H", 0.3333, 0.5, 0.3387], ["H", 0.5, 0.8333, 0.3387], ["H", 0.6667, 0.6667, 0.3387], ["H", 0.6667, 0.1667, 0.3387], ["H", 0.8333, 0.5, 0.3387], ["H", 0.0, 0.8333, 0.3387], ["H", 1.0, 0.3333, 0.3387], ["Ga", 0.0023, 0.5013, 0.0019], ["Ga", 0.1712, 0.8399, 0.9999], ["Ga", 0.004, 0.0059, 0.0022], ["Ga", 0.1698, 0.3343, 0.9999], ["Ga", 0.3322, 0.6697, 1.0], ["Ga", 0.3353, 0.168, 0.0003], ["Ga", 0.4996, 0.5056, 0.9979], ["Ga", 0.6712, 0.8363, 0.0005], ["Ga", 0.5027, 0.0008, 0.9999], ["Ga", 0.6708, 0.3416, 0.9984], ["Ga", 0.8387, 0.6713, 0.0007], ["Ga", 0.8321, 0.1666, 0.9984], ["N", 0.1678, 0.6711, 0.014], ["N", 0.3384, 0.0031, 0.0138], ["N", 0.1712, 0.171, 0.0144], ["N", 0.3325, 0.5029, 0.0132], ["N", 0.5025, 0.8336, 0.0131], ["N", 0.5016, 0.3389, 0.0121], ["N", 0.669, 0.6684, 0.013], ["N", 0.8353, 0.0045, 0.014], ["N", 0.6686, 0.1718, 0.0123], ["N", 0.8373, 0.5047, 0.014], ["N", 0.0047, 0.8384, 0.0139], ["N", 0.0004, 0.3314, 0.013], ["Ga", 0.1671, 0.6676, 0.055], ["Ga", 0.334, 0.0003, 0.0549], ["Ga", 0.1677, 0.1677, 0.0553], ["Ga", 0.3333, 0.5003, 0.0545], ["Ga", 0.5002, 0.8332, 0.0547], ["Ga", 0.5005, 0.3346, 0.054], ["Ga", 0.6665, 0.6664, 0.0545], ["Ga", 0.8334, 0.0011, 0.0551], ["Ga", 0.6672, 0.1678, 0.0541], ["Ga", 0.8335, 0.5004, 0.055], ["Ga", 0.0008, 0.8336, 0.0551], ["Ga", 0.9999, 0.3322, 0.0546], ["N", 0.0, 0.5, 0.0685], ["N", 0.1667, 0.8333, 0.0685], ["N", 0.0, 0.0, 0.0685], ["N", 0.1667, 0.3333, 0.0685], ["N", 0.3333, 0.6667, 0.0685], ["N", 0.3333, 0.1667, 0.0685], ["N", 0.5, 0.5, 0.0685], ["N", 0.6667, 0.8333, 0.0685], ["N", 0.5, 0.0, 0.0685], ["N", 0.6667, 0.3333, 0.0685], ["N", 0.8333, 0.6667, 0.0685], ["N", 0.8333, 0.1667, 0.0685], ["Ga", 0.0, 0.5, 0.1099], ["Ga", 0.1667, 0.8333, 0.1099], ["Ga", 0.0, 0.0, 0.1099], ["Ga", 0.1667, 0.3333, 0.1099], ["Ga", 0.3333, 0.6667, 0.1099], ["Ga", 0.3333, 0.1667, 0.1099], ["Ga", 0.5, 0.5, 0.1099], ["Ga", 0.6667, 0.8333, 0.1099], ["Ga", 0.5, 0.0, 0.1099], ["Ga", 0.6667, 0.3333, 0.1099], ["Ga", 0.8333, 0.6667, 0.1099], ["Ga", 0.8333, 0.1667, 0.1099], ["N", 0.1667, 0.6667, 0.1234], ["N", 0.3333, 1.0, 0.1234], ["N", 0.1667, 0.1667, 0.1234], ["N", 0.3333, 0.5, 0.1234], ["N", 0.5, 0.8333, 0.1234], ["N", 0.5, 0.3333, 0.1234], ["N", 0.6667, 0.6667, 0.1234], ["N", 0.8333, 1.0, 0.1234], ["N", 0.6667, 0.1667, 0.1234], ["N", 0.8333, 0.5, 0.1234], ["N", 0.0, 0.8333, 0.1234], ["N", 1.0, 0.3333, 0.1234], ["Ga", 0.1667, 0.6667, 0.1648], ["Ga", 0.3333, 1.0, 0.1648], ["Ga", 0.1667, 0.1667, 0.1648], ["Ga", 0.3333, 0.5, 0.1648], ["Ga", 0.5, 0.8333, 0.1648], ["Ga", 0.5, 0.3333, 0.1648], ["Ga", 0.6667, 0.6667, 0.1648], ["Ga", 0.8333, 1.0, 0.1648], ["Ga", 0.6667, 0.1667, 0.1648], ["Ga", 0.8333, 0.5, 0.1648], ["Ga", 0.0, 0.8333, 0.1648], ["Ga", 1.0, 0.3333, 0.1648], ["N", 0.0, 0.5, 0.1784], ["N", 0.1667, 0.8333, 0.1784], ["N", 0.0, 0.0, 0.1784], ["N", 0.1667, 0.3333, 0.1784], ["N", 0.3333, 0.6667, 0.1784], ["N", 0.3333, 0.1667, 0.1784], ["N", 0.5, 0.5, 0.1784], ["N", 0.6667, 0.8333, 0.1784], ["N", 0.5, 0.0, 0.1784], ["N", 0.6667, 0.3333, 0.1784], ["N", 0.8333, 0.6667, 0.1784], ["N", 0.8333, 0.1667, 0.1784], ["Ga", 0.0, 0.5, 0.2198], ["Ga", 0.1667, 0.8333, 0.2198], ["Ga", 0.0, 0.0, 0.2198], ["Ga", 0.1667, 0.3333, 0.2198], ["Ga", 0.3333, 0.6667, 0.2198], ["Ga", 0.3333, 0.1667, 0.2198], ["Ga", 0.5, 0.5, 0.2198], ["Ga", 0.6667, 0.8333, 0.2198], ["Ga", 0.5, 0.0, 0.2198], ["Ga", 0.6667, 0.3333, 0.2198], ["Ga", 0.8333, 0.6667, 0.2198], ["Ga", 0.8333, 0.1667, 0.2198], ["N", 0.1667, 0.6667, 0.2333], ["N", 0.3333, 1.0, 0.2333], ["N", 0.1667, 0.1667, 0.2333], ["N", 0.3333, 0.5, 0.2333], ["N", 0.5, 0.8333, 0.2333], ["N", 0.5, 0.3333, 0.2333], ["N", 0.6667, 0.6667, 0.2333], ["N", 0.8333, 1.0, 0.2333], ["N", 0.6667, 0.1667, 0.2333], ["N", 0.8333, 0.5, 0.2333], ["N", 0.0, 0.8333, 0.2333], ["N", 1.0, 0.3333, 0.2333], ["H", 0.3333, 1.0, 0.2549], ["H", 0.1667, 0.1667, 0.2549], ["H", 0.3333, 0.5, 0.2549], ["H", 0.5, 0.8333, 0.2549], ["H", 0.6667, 0.6667, 0.2549], ["H", 0.6667, 0.1667, 0.2549], ["H", 0.8333, 0.5, 0.2549], ["H", 0.0, 0.8333, 0.2549], ["H", 1.0, 0.3333, 0.2549], ["O", 0.4965, 0.1921, 0.7941], ["Hf", 0.5934, 0.6922, 0.7136], ["O", 0.9564, 0.6446, 0.7991], ["O", 0.9622, 0.5793, 0.9151], ["O", 0.4223, 0.949, 0.8424], ["Hf", 0.7737, 0.526, 0.9315], ["O", 0.1699, 0.5169, 0.9159], ["Hf", 0.1476, 0.6761, 0.9379], ["O", 0.6935, 0.5747, 0.8026], ["O", 0.3126, 0.1442, 0.9618], ["Hf", 0.6867, 0.6635, 0.6525], ["O", 0.7049, 0.8674, 0.9616], ["O", 0.6949, 0.3848, 0.9609], ["O", 0.8545, 0.183, 0.6846], ["Hf", 0.5669, 0.6497, 0.8135], ["Hf", 0.3882, 0.2844, 0.7221], ["Hf", 0.0315, 0.4965, 0.8762], ["O", 0.8312, 0.1673, 0.958], ["O", 0.5201, 0.231, 0.8581], ["Hf", 0.6269, 0.1881, 0.7678], ["O", 0.1622, 0.316, 0.9598], ["O", 0.7941, 0.2566, 0.737], ["O", 0.3938, 0.4957, 0.7985], ["Hf", 0.9998, 0.3292, 0.9384], ["O", 0.9874, 0.1376, 0.744], ["O", 0.5019, 0.5182, 0.6345], ["Er", 0.3429, 0.1357, 0.8256], ["Hf", 0.8186, 0.3204, 0.6566], ["Hf", 0.389, 0.5868, 0.932], ["O", 0.4606, 0.6825, 0.7481], ["Hf", 0.4066, 0.8209, 0.6607], ["O", 0.4588, 0.9873, 0.6319], ["O", 0.6484, 0.2561, 0.6843], ["O", 0.6694, 0.8976, 0.7263], ["Er", 0.6409, 0.0747, 0.7082], ["O", 0.0344, 0.6978, 0.8641], ["O", 0.4747, 0.6939, 0.6796], ["O", 0.4499, 0.5151, 0.899], ["O", 0.329, 0.6567, 0.6335], ["O", 0.976, 0.4854, 0.6344], ["O", 0.6045, 0.7992, 0.8494], ["O", 0.1391, 0.2872, 0.6897], ["O", 0.6523, 0.5444, 0.6861], ["O", 0.1962, 0.3313, 0.6328], ["O", 0.3252, 0.1485, 0.6307], ["O", 0.2201, 0.7219, 0.6826], ["Hf", 0.0158, 0.8957, 0.8716], ["Hf", 0.6468, 0.9771, 0.9328], ["Er", 0.0659, 0.5865, 0.7671], ["O", 0.1879, 0.8431, 0.9608], ["O", 0.1953, 0.9575, 0.8523], ["O", 0.7345, 0.1097, 0.8588], ["Hf", 0.5916, 0.9569, 0.8301], ["O", 0.651, 0.2973, 0.6322], ["Er", 0.1654, 0.1566, 0.657], ["O", 0.4883, 0.7905, 0.803], ["O", 0.8762, 0.5509, 0.7466], ["O", 0.5708, 0.3091, 0.736], ["O", 0.1535, 0.4652, 0.7877], ["O", 0.8465, 0.6622, 0.6343], ["O", 0.8197, 0.1648, 0.6312], ["O", 0.2423, 0.068, 0.7307], ["Hf", 0.6304, 0.6959, 0.8813], ["Hf", 0.039, 0.6788, 0.6618], ["O", 0.9935, 0.049, 0.8571], ["O", 0.8824, 0.3038, 0.9026], ["Hf", 0.2519, 0.8112, 0.8642], ["O", 0.8918, 0.4916, 0.685], ["O", 0.9894, 0.88, 0.7652], ["O", 0.6819, 0.83, 0.6297], ["O", 0.8023, 0.975, 0.909], ["Er", 0.3257, 0.4868, 0.6648], ["O", 0.2009, 0.7707, 0.7454], ["Hf", 0.8592, 0.8603, 0.9384], ["O", 0.2198, 0.6218, 0.8592], ["Hf", 0.2986, 0.4889, 0.7573], ["O", 0.839, 0.4165, 0.8571], ["O", 0.0446, 0.9486, 0.9133], ["O", 0.5273, 0.7745, 0.9152], ["Hf", 0.2215, 0.8808, 0.7129], ["O", 0.3265, 0.1896, 0.9078], ["O", 0.1716, 0.1496, 0.8013], ["Er", 0.1897, 0.3422, 0.8203], ["O", 0.1289, 0.4652, 0.7339], ["O", 0.5092, 0.9899, 0.9609], ["O", 0.8535, 0.6951, 0.9614], ["O", 0.0602, 0.2187, 0.9116], ["O", 0.7481, 0.6858, 0.9138], ["Hf", 0.5926, 0.8755, 0.7658], ["O", 0.0503, 0.8185, 0.6902], ["Hf", 0.9946, 0.2768, 0.7183], ["Hf", 0.1121, 0.0808, 0.7615], ["O", 0.045, 0.3344, 0.8562], ["O", 0.2663, 0.8301, 0.9069], ["O", 0.7013, 0.6217, 0.7363], ["O", 0.0172, 0.495, 0.9628], ["O", 0.3165, 0.295, 0.8486], ["O", 0.5215, 0.0125, 0.7479], ["O", 0.2742, 0.2979, 0.754], ["O", 0.6473, 0.3946, 0.9012], ["Hf", 0.8309, 0.6892, 0.771], ["O", 0.1537, 0.8059, 0.6319], ["O", 0.4099, 0.4765, 0.7143], ["O", 0.6124, 0.9634, 0.6695], ["O", 0.3683, 0.2288, 0.6813], ["O", 0.9755, 0.0164, 0.6346], ["O", 0.7061, 0.7917, 0.7833], ["Hf", 0.7419, 0.4682, 0.7147], ["O", 0.7627, 0.8241, 0.681], ["O", 0.5803, 0.5412, 0.8533], ["O", 0.4057, 0.9908, 0.688], ["O", 0.0099, 0.0139, 0.9631], ["O", 0.8232, 0.7578, 0.8601], ["O", 0.3096, 0.6702, 0.9606], ["Er", 0.8301, 0.5875, 0.8367], ["Hf", 0.1668, 0.1501, 0.9352], ["Hf", 0.4508, 0.3489, 0.8794], ["O", 0.6769, 0.0624, 0.7932], ["Hf", 0.9244, 0.1535, 0.8772], ["O", 0.4829, 0.5362, 0.9603], ["Hf", 0.4742, 0.1541, 0.6571], ["Hf", 0.795, 0.9919, 0.6567], ["O", 0.5797, 0.0885, 0.9093], ["Hf", 0.6826, 0.249, 0.8793], ["Er", 0.3776, 0.0307, 0.9321]]}, "definitions": "The barrier for holes is the channel's valence edge less the insulator's, and that for electrons is the insulator's conduction edge less the channel's. By our own rule, the glass's valence edge passes over one filled level for every 20 anions, which in oxides usually puts it 0.2 to 0.7 eV under the highest, and with nitrogen can put it further. Its conduction edge passes over up to as many empty levels that are spread over fewer than ten atoms.", "run_times": ["r²SCAN and HSE06 on the channel's crystal in our DFT code (4 atoms): 11 s on 16 vCPUs (Intel Xeon).", "melt, quench and vibrations of the glass with PET-MAD, 6 runs (87 atoms): 873 to 2,507 s each on 4 vCPUs (AMD EPYC, Intel Xeon).", "r²SCAN relaxation of the glass in our DFT code, 6 runs (87 atoms): 126 to 917 s each on 16 vCPUs (AMD EPYC, Intel Xeon).", "levels of the glass in our DFT code, once with HSE06 and twice with dielectric-dependent PBE0, 6 runs (87 atoms): 383 to 683 s each on 16 vCPUs (Intel Xeon).", "melt and quench of the insulator on the channel with PET-MAD, 10 runs (293 atoms): 620 to 1,708 s each on 16 vCPUs (AMD EPYC, Intel Xeon).", "r²SCAN relaxation of the stack in our DFT code, 10 runs (383 atoms): 606 to 1,293 s each on 16 vCPUs (Intel Xeon)."]}